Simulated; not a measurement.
{"formula": "BaCo3O6", "space_group": "C2/m", "property": "electric field gradients and quadrupole couplings", "method": {"name": "r²SCAN+U (U = 2.3 eV on Co)", "program": "dft", "known_error": "In our tests on 74 crystals, none a known magnet or with a U, 83 quadrupole couplings lay typically 10% from the measured ones, but small ones can be far off, and in four salts with nearly degenerate d orbitals Fe's Mössbauer splittings were mostly 1.6 to 3 times too large."}, "notes": ["The gradients are for atoms at rest. Vzz is the tensor's principal value of largest size. A coupling is the size of eQVzz/h, for the isotope's tabulated quadrupole moment Q (Stone, IAEA, INDC(NDS)-0833, 2021). A site's number counts its element's sites in the structure's order.", "The gradients are those of the magnetic state, whose order, uneven filling of the orbitals or slight distortion can give a site a gradient or an asymmetry that the structure's symmetry forbids. Where it makes a site's atoms differ, the largest is given. An NQR line leaves out the hyperfine field of that order, which would split it.", "The remaining notes are on the crystal's structure and ground state.", "In our tests on oxides, the gap in r²SCAN with a U missed measured ones by 0.5 eV on average, and was about as often too wide as too narrow.", "r²SCAN+U can choose the wrong magnetic order, or give one to a crystal that really has none."], "caution": "The crystal's structure or ground state is in some doubt; see the notes after the results.", "structure": {"cell": {"a": 4.897, "b": 8.451, "c": 6.326, "beta": 103.55}, "sites": [["Ba", "2a", 0, 0, 0], ["Co", "2d", 0, 0.5, 0.5], ["Co", "4h", 0, 0.1674, 0.5], ["O", "4i", 0.2199, 0, 0.6576], ["O", "8j", 0.2128, 0.3347, 0.6595]], "relaxed_in": "r²SCAN+U (U = 2.3 eV on Co)", "starting_structure": "a guess, made by putting other elements into another crystal's structure, and relaxing or resizing it with learned potentials"}, "values": {"sites": {"Ba": {"Vzz_1e21_V_per_m2": -27.1, "asymmetry": 0.1, "isotope": "137Ba", "quadrupole_coupling_size_MHz": 155, "highest_NQR_line_MHz": 77.6}, "Co1": {"Vzz_1e21_V_per_m2": 15.0, "asymmetry": 0.03, "Vzz_axis": "at 59° to its shortest bond (to O)", "isotope": "59Co", "quadrupole_coupling_size_MHz": 152, "highest_NQR_line_MHz": 32.6}, "Co2": {"Vzz_1e21_V_per_m2": -0.7, "asymmetry": 0.46, "Vzz_axis": "at 56° to its shortest bond (to O)", "isotope": "59Co", "quadrupole_coupling_size_MHz": 7.11, "highest_NQR_line_MHz": 1.49}, "O1": {"Vzz_1e21_V_per_m2": 3.55, "asymmetry": 0.72, "isotope": "17O", "quadrupole_coupling_size_MHz": 2.2, "highest_NQR_line_MHz": 0.609}, "O2": {"Vzz_1e21_V_per_m2": 3.64, "asymmetry": 0.67, "isotope": "17O", "quadrupole_coupling_size_MHz": 2.26, "highest_NQR_line_MHz": 0.631}}}, "ground_state": {"method": "r²SCAN+U", "program": "dft", "energy_above_hull_meV_per_atom": 0, "magnetic_order": "antiferromagnetic"}, "notes_on_the_results": {"notes": ["By Löwdin's projections, Co1's d orbitals hold 7.08 electrons, and dxy + dx²−y² − (dxz + dyz)/2 − dz² is +0.41, with z along the axis of Vzz; Co2's d orbitals hold 7.28 electrons, and dxy + dx²−y² − (dxz + dyz)/2 − dz² is −0.11, with z along the axis of Vzz. These counts move charge from anions to cations, so they compare only between sites with like neighbours, and to about 0.03 electron. A positive imbalance makes Vzz more positive, but uneven p orbitals, which aren't counted, often outweigh it.", "The remaining notes are on the crystal's structure and ground state.", "The electrons with a U may settle in several states, and this is the lowest that a search found in this cell."]}, "run_times": {"this_property": ["r²SCAN+U single point with electric field gradients (20 atoms, 144 k-points, spin-polarised): 27 s on 16 vCPUs (AMD EPYC).", "r²SCAN+U single point (20 atoms, 144 k-points, spin-polarised): 39 s on 16 vCPUs (AMD EPYC).", "Together these used 18 vCPU-minutes."]}}